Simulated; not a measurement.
{"formula": "MgZnS2", "space_group": "Cm", "property": "second-order optical susceptibility", "method": {"name": "r²SCAN perturbation theory to third order, for the electrons at low frequency with the ions held", "program": "The DFT code, with our own scripts for the figures over directions", "known_error": "In our tests on 17 crystals with gaps over 1.5 eV in r²SCAN, a main entry was typically 15% from the one measured with infrared light and at worst 3 times it, in NaNO₂, and small entries were far rougher."}, "notes": ["The response has local fields but no excitons, and keeps r²SCAN's own gap, which is about 3.3 eV on its k-mesh, though a mesh can miss the band edges.", "d is half of χ⁽²⁾, in Voigt's notation with x along a, y along b and z normal to both. Symmetry, and Kleinman's at low frequency, gives the entries that aren't listed, and all change sign in the inverted crystal.", "A powder's d is Kurtz and Perry's root mean square over orientations, which ignores phase matching. The largest d is a size, without its sign.", "Miller's ratio is the powder's d over the cube of the mean linear susceptibility.", "The remaining notes are on the crystal's structure and ground state.", "The gap in r²SCAN is typically 20 to 30% too narrow, by our tests."], "values": {"powder_d_pm_per_V": 3.82, "largest_d_with_pump_and_harmonic_polarised_alike_pm_per_V": 5.42, "light_polarised_for_that_d": "at θ = 58° from z and φ = 72° from x", "d_pm_per_V": {"d11": 4.89, "d32": -4.04, "d13": -2.69, "d12": -2.26, "d31": 1.86, "d33": 1.43}, "refractive_indices_for_light_polarised": {"at θ = 9° from z and φ = 0° from x": 2.111, "at θ = 81° from z and φ = 180° from x": 2.127, "along b": 2.139}, "miller_ratio_pm_per_V": 0.088}, "structure": {"cell": {"a": 12.955, "b": 3.899, "c": 6.781, "beta": 99.9}, "sites": [["Mg", "2a", 0, 0, 0], ["Mg", "2a", 0.2462, 0, 0.7398], ["Zn", "2a", 0.4947, 0, 0.4924], ["Zn", "2a", 0.7485, 0, 0.249], ["S", "2a", 0.1913, 0, 0.0678], ["S", "2a", 0.4372, 0, 0.8008], ["S", "2a", 0.6784, 0, 0.5451], ["S", "2a", 0.9322, 0, 0.3161]], "relaxed_in": "r²SCAN", "starting_structure": "a calculated one from the Alexandria database"}, "ground_state": {"method": "r²SCAN", "program": "dft", "energy_above_hull_meV_per_atom": 28, "magnetic_order": "none"}, "run_times": {"this_property": ["r²SCAN DFPT Raman tensors and χ⁽²⁾ with their ground state (8 atoms, 16 k-points, 128-point k-mesh for the density and further k-points of its own for the field's response): 2.0 min on 16 vCPUs (Intel Xeon)."]}}